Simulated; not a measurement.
{"formula": "KHC3O2", "space_group": "P2_1/c", "property": "band gap", "method": {"name": "HSE06, without phonons or spin–orbit coupling, but for the values that name the coupling", "program": "dft", "known_error": "In our tests on 150 semiconductors to which it gave 1 to 4 eV, HSE06 missed the measured gap by 0.3 eV on average, and was up to about 1 eV too narrow in ionic ones."}, "notes": ["HSE06's band edges were sought on its k-mesh, at points where the ground state's bands lie at or near their edges, and where its own levels pointed to a narrower gap. So a place that symmetry doesn't fix is usually taken from those bands, and is only rough.", "Coordinates of k are in the reciprocal axes of the conventional cell."], "values": {"band_gap_eV": 2.75, "gap_type": "indirect, but nearly direct", "valence_top_at": "near k = (0.14, 0.06, −0.53)", "conduction_bottom_at": "Γ", "least_direct_gap_eV": 2.78, "least_direct_gap_at": "Γ", "band_gap_with_spin_orbit_eV": 2.75}, "structure": {"cell": {"a": 3.93, "b": 11.183, "c": 8.36, "beta": 103.4}, "sites": [["K", "4e", 0.2435, 0.1642, 0.46], ["H", "4e", 0.3204, 0.6546, 0.6852], ["C", "4e", 0.3001, 0.6055, 0.4348], ["C", "4e", 0.4025, 0.5894, 0.6053], ["C", "4e", 0.4057, 0.5103, 0.3226], ["O", "4e", 0.1316, 0.6951, 0.367], ["O", "4e", 0.3172, 0.5278, 0.17]], "relaxed_in": "r²SCAN", "starting_structure": "a measured one from the Crystallography Open Database"}, "ground_state": {"method": "r²SCAN", "program": "dft", "energy_above_hull_meV_per_atom": 223, "band_gap_eV": 2.01, "magnetic_order": "none"}, "notes_on_the_results": {"notes": ["Spin–orbit coupling doesn't change the gap in r²SCAN on this structure, and so is taken not to change HSE06's."]}, "run_times": {"this_property": ["HSE06 single point with band energies (28 atoms, 24 k-points, bands at 5 k-points): 39 s on 16 vCPUs (AMD EPYC).", "r²SCAN+SOC single point with band energies (28 atoms, 24 k-points, with a search for the band edges over many further k-points): 19 s on 16 vCPUs (AMD EPYC).", "Together these used 15 vCPU-minutes.", "Of these, the runs added for a study of the band edges with spin–orbit coupling (methods run: r²SCAN+SOC) used 5.1 vCPU-minutes.", "A calculation may also rest on runs that weren't added for it."]}}